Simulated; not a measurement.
{"formula": "C17H16BrNO", "space_group": "P2_1", "property": "spin–orbit splittings at the band edges", "method": {"name": "r²SCAN with spin–orbit coupling", "program": "dft", "known_error": "In our tests on 11 semiconductors with no atom heavier than tellurium, r²SCAN's split-off energies were typically 5% under the measured ones (in Carrier and Wei, arXiv:cond-mat/0403409), while its gaps are usually too narrow, and its spin splittings have had only one test against measurement (Sakano et al., arXiv:1205.3005)."}, "notes": ["The bands, and so the gap, were made self-consistent with spin–orbit coupling, with no atom moved.", "Coordinates of k are in the reciprocal axes of the conventional cell.", "The remaining notes are on the crystal's structure and ground state.", "In a crystal of molecules, the gap in r²SCAN+rVV10 was typically 35 to 45% narrower than by G₀W₀ in our tests."], "structure": {"cell": {"a": 8.167, "b": 5.215, "c": 16.074, "beta": 92.5}, "sites": [["C", "2a", 0.0237, 0, 0.3552], ["C", "2a", 0.0475, 0.6372, 0.7212], ["C", "2a", 0.0612, 0.4595, 0.7962], ["C", "2a", 0.109, 0.1643, 0.4203], ["C", "2a", 0.148, 0.471, 0.948], ["C", "2a", 0.1564, 0.5763, 0.8686], ["C", "2a", 0.217, 0.7613, 0.7046], ["C", "2a", 0.2359, 0.5799, 0.0146], ["C", "2a", 0.2554, 0.7927, 0.8572], ["C", "2a", 0.3292, 0.7998, 0.005], ["C", "2a", 0.338, 0.9047, 0.9263], ["C", "2a", 0.332, 0.4786, 0.5945], ["C", "2a", 0.3427, 0.5691, 0.6763], ["C", "2a", 0.4135, 0.8105, 0.2994], ["C", "2a", 0.4272, 0.7185, 0.3806], ["C", "2a", 0.4452, 0.3034, 0.5664], ["C", "2a", 0.4719, 0.484, 0.729], ["H", "2a", 0.0319, 0.3018, 0.2669], ["H", "2a", 0.0615, 0.9085, 0.1846], ["H", "2a", 0.0588, 0.358, 0.422], ["H", "2a", 0.0729, 0.3026, 0.9569], ["H", "2a", 0.1107, 0.0731, 0.4813], ["H", "2a", 0.1175, 0.2789, 0.7778], ["H", "2a", 0.236, 0.1813, 0.4015], ["H", "2a", 0.1973, 0.9042, 0.6552], ["H", "2a", 0.2353, 0.5485, 0.5518], ["H", "2a", 0.3619, 0.024, 0.7726], ["H", "2a", 0.3129, 0.7484, 0.258], ["H", "2a", 0.3358, 0.5877, 0.4028], ["H", "2a", 0.3937, 0.8904, 0.0575], ["H", "2a", 0.41, 0.0765, 0.9179], ["H", "2a", 0.4365, 0.2362, 0.5026], ["H", "2a", 0.4849, 0.5564, 0.7922], ["O", "2a", 0.0167, 0.7679, 0.3625], ["N", "2a", 0.2682, 0.8999, 0.7791], ["Br", "2a", 0.2291, 0.4212, 0.1214]], "relaxed_in": "r²SCAN+rVV10", "starting_structure": "a measured one from the Crystallography Open Database"}, "values": {"r²SCAN_gap_without_the_coupling_eV": 2.62, "r²SCAN_gap_with_the_coupling_eV": 2.62, "valence_top_at": "zone-boundary point k = (0, 0, 0.5)", "conduction_bottom_at": "Γ", "valence_spin_splitting_meV": 0, "valence_spin_splitting_coefficient_α_eV_Å": "under 0.05", "conduction_spin_splitting_meV": 0, "conduction_spin_splitting_coefficient_α_eV_Å": "under 0.05"}, "ground_state": {"method": "r²SCAN+rVV10", "program": "dft", "energy_above_hull_meV_per_atom": 202, "magnetic_order": "none"}, "notes_on_the_results": {"notes": ["Without the coupling, neither edge is a threefold level that lies clear of the other bands, so no split-off energy is given.", "Spins at the valence edge: the band's two branches lie within 1 meV of each other. Near the zone-boundary point k = (0, 0, 0.5) they have no splitting that is linear in k, or one with a coefficient under 0.05 eV Å. The fit gives about 0.008, which is too small to be resolved here.", "Spins at the conduction edge: the band's two branches lie within 1 meV of each other. Near Γ they have no splitting that is linear in k, or one with a coefficient under 0.05 eV Å.", "The remaining notes are on the crystal's structure and ground state.", "Its volume ends 7% smaller than in the measured structure from which it began. The calculation leaves out thermal and zero-point expansion."]}, "run_times": {"this_property": ["r²SCAN single point, 2 runs (72 atoms): 10 s (12 k-points) and 40 s (60 k-points) on 16 vCPUs (Intel Xeon).", "r²SCAN single point with band energies, 2 runs (72 atoms, 12 k-points): 47 s (bands at 10 k-points) and 54 s (bands at 42 k-points) on 16 vCPUs (Intel Xeon).", "r²SCAN+SOC single point with band energies (72 atoms, 12 k-points, with a search for the band edges over many further k-points): 2.1 min on 16 vCPUs (AMD EPYC).", "Together these used 74 vCPU-minutes."]}}